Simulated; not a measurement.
{"material": "P6/mmm HfB₂(0001) on Fm-3m Pt(111)", "family": "joints between two conductors", "design": {"substrate": "Pt", "film": "HfB2", "fit": 1}, "method": "One abrupt interface between two stoichiometric slabs in vacuum, at 0 K, with the film strained to the substrate. Indices are on the axes of each space group's standard setting. Each crystal was relaxed beforehand in r²SCAN+rVV10 in VASP. The learned potential PET-MAD ranked its faces and endings, and with D3 chose the arrangement, and but for magnetic metals and some other magnets set the film's thinning and inner displacements and each slab's far face, which DFT holds as they are. r²SCAN+rVV10 in our DFT code (PAW, 480 eV, dipole correction) relaxed up to 6 Å on each side of the interface, and the same atoms of each slab alone, for up to three pairs of endings. The values are those of the pair with the highest work of separation less the cost of its two cuts, which is the potential's less what the bare slabs gain in DFT.", "check_against_measurements": {"summary": "The works were compared with published values for 30 pairs. The 6 pairs of solid elements, whose values rest on estimated surface energies, were 0.27 J/m² off (root mean square), but the 24 of a metal on a carbide, nitride or boride, mostly measured as liquid drops and then raised by 28% (the median by which the solid metals' calculated surface energies exceed their liquids' measured surface tensions), were 1.3 J/m² too high on average, and their differences hardly beat predicting none (1.15 against 1.26 J/m²). The work functions of 41 faces, nearly all of elements, were 0.31 eV off, and 0.11 eV too low on average. Works between other compounds, and the distance, are unchecked. About a fifth of the library was added after this comparison: most of its magnets, ordered alloys and semimetals, every crystal of over 24 atoms, and those with Pr, Nd or a noble gas.", "properties": {"work of separation": {"bar": "missed, with an error in a change of 1.18 J/m², against a bar of 0.45 and 1.44 for predicting no change", "least_change_taken_as_resolved": "1.45 J/m²"}, "contact potential": {"bar": "missed, with an error in a change of 0.41 eV, against a bar of 0.30 and 0.82 for predicting no change", "least_change_taken_as_resolved": "0.45 eV"}}}, "warnings": ["Nothing tests how far the two crystals would react in time, or whether this interface could be grown. Other faces, endings or oxygen contents can give very different values."], "substrate": {"formula": "Pt", "space_group": "Fm-3m", "lattice_lengths_A": [3.935, 3.935, 3.935], "face": "(111)", "cells_in_the_ending": 1, "outer_planes_before_relaxing": "Pt, Pt at 2.3 Å", "bare_work_function_eV": 5.85}, "film": {"formula": "HfB2", "space_group": "P6/mmm", "lattice_lengths_A": [3.133, 3.133, 3.475], "face": "(0001)", "cells_in_the_ending": 1, "outer_planes_before_relaxing": "Hf, B₂ at 1.7 Å", "on_the_relaxed_bare_face": "each element's outermost atom lies at a depth of 0.0 Å for Hf and 1.7 Å for B", "note": "The lattice lengths are the unstrained crystal's, and the bare levels the strained film's.", "bare_work_function_eV": 4.81}, "fit": "7 cells of HfB₂(0001) on 9 of Pt(111), with [1-540] along [10-1], in 60.4 Å² and 138 atoms; the film is strained by +0.7% and +0.7% in the plane and −0.1% along its normal", "values": {"work_of_separation_J_per_m2": 6.4, "shortest_distance_across_A": 2.56, "contact_potential_eV": -1.05}, "standard_errors": {}, "definitions": {"work_of_separation_J_per_m2": "The energy to part the interface into two relaxed slabs, with the film still strained.", "shortest_distance_across_A": "The shortest distance between an atom of the substrate and one of the film.", "contact_potential_eV": "The film's work function less the substrate's, on the bare faces that join."}, "search": ["the learned potential PET-MAD, with D3's dispersion, relaxed 32 placings of 2 pairs of endings, and has a work of separation of 6.47 J/m² for this one", "HfB₂ ends, before relaxing and in one cell of its face, in Hf, B₂ at 1.7 Å"], "other_endings": [], "bonding": "shortest distance across 2.56 Å (Hf–Pt, the film's atom first); contacts within 1.17 times their covalent radii and 0.7 Å of both atoms' shortest: Hf–Pt 31.5 per nm² at 2.56–3.10 Å", "structure": {"cell_A": [[8.348, 0.0, 0.0], [-4.174, 7.23, 0.0], [0.0, 0.0, 40.32]], "symbols": "Pt Pt Pt Pt Pt Pt Pt Pt Pt Pt Pt Pt Pt Pt Pt Pt Pt Pt Pt Pt Pt Pt Pt Pt Pt Pt Pt Pt Pt Pt Pt Pt Pt Pt Pt Pt Pt Pt Pt Pt Pt Pt Pt Pt Pt Pt Pt Pt Pt Pt Pt Pt Pt Pt B B Hf B B Hf B B Hf B B Hf B B Hf B B Hf B B Hf B B Hf B B Hf B B Hf B B Hf B B Hf B B Hf B B Hf B B Hf B B Hf B B Hf B B Hf B B Hf B B Hf B B Hf B B Hf B B Hf B B Hf B B Hf B B Hf B B Hf B B Hf", "substrate_atoms": 54, "positions_from_the_learned_potential_A": [[1.39, 0.81, 7.33], [0.0, 1.61, 9.62], [-1.39, 7.23, 11.87], [1.4, 0.8, 14.13], [0.02, 1.6, 16.47], [-4.03, 7.1, 18.8], [0.0, 3.22, 7.33], [-1.39, 4.02, 9.62], [1.39, 2.41, 11.87], [-0.0, 3.21, 14.13], [-1.37, 4.01, 16.46], [-1.36, 2.38, 18.93], [-1.39, 5.63, 7.33], [-2.78, 6.43, 9.62], [-0.0, 4.82, 11.87], [-1.38, 5.62, 14.13], [-2.73, 6.4, 16.42], [5.54, 4.63, 18.81], [4.18, 0.81, 7.33], [2.78, 1.61, 9.62], [1.39, 7.23, 11.87], [4.18, 0.81, 14.13], [2.78, 1.58, 16.43], [-1.36, 7.21, 18.92], [2.78, 3.22, 7.33], [1.39, 4.02, 9.62], [4.17, 2.41, 11.87], [2.78, 3.2, 14.11], [1.37, 4.01, 16.35], [1.3, 2.51, 18.84], [1.39, 5.63, 7.33], [0.0, 6.43, 9.62], [2.78, 4.82, 11.87], [1.4, 5.63, 14.11], [0.02, 6.45, 16.43], [0.04, 4.94, 18.83], [6.96, 0.81, 7.33], [5.57, 1.61, 9.62], [8.35, -0.0, 11.87], [6.97, 0.81, 14.13], [5.58, 1.61, 16.46], [5.73, 0.05, 18.81], [5.57, 3.22, 7.33], [4.18, 4.02, 9.62], [6.96, 2.41, 11.87], [5.58, 3.2, 14.13], [4.2, 3.98, 16.35], [4.02, 2.37, 18.83], [4.18, 5.63, 7.33], [2.78, 6.43, 9.62], [5.57, 4.82, 11.87], [4.19, 5.62, 14.1], [2.82, 6.46, 16.35], [2.78, 4.83, 18.5], [-0.73, 5.43, 32.99], [-1.32, 7.15, 32.99], [0.46, 6.81, 31.4], [-0.73, 5.43, 29.66], [-1.32, 7.15, 29.66], [0.46, 6.81, 27.94], [-0.73, 5.43, 26.21], [-1.33, 7.15, 26.21], [0.46, 6.8, 24.49], [-0.74, 5.42, 22.76], [-1.33, 7.15, 22.78], [0.42, 6.77, 21.08], [1.06, 0.27, 32.99], [0.47, 1.98, 32.99], [2.25, 1.64, 31.4], [1.06, 0.26, 29.66], [0.46, 1.99, 29.66], [2.25, 1.64, 27.94], [1.06, 0.27, 26.21], [0.46, 1.99, 26.21], [2.25, 1.64, 24.49], [1.05, 0.27, 22.76], [0.46, 1.98, 22.76], [2.29, 1.63, 21.08], [4.64, 4.4, 32.99], [4.04, 6.12, 32.99], [-2.52, 5.77, 31.4], [4.64, 4.4, 29.66], [4.04, 6.12, 29.66], [-2.52, 5.77, 27.94], [4.64, 4.4, 26.21], [4.04, 6.12, 26.21], [-2.52, 5.78, 24.49], [4.64, 4.41, 22.76], [4.03, 6.12, 22.75], [-2.53, 5.82, 21.08], [-1.32, 2.33, 32.99], [-1.92, 4.05, 32.99], [-0.13, 3.71, 31.4], [-1.33, 2.33, 29.66], [-1.92, 4.05, 29.66], [-0.13, 3.71, 27.94], [-1.33, 2.33, 26.21], [-1.92, 4.05, 26.21], [-0.13, 3.71, 24.49], [-1.33, 2.33, 22.78], [-1.92, 4.06, 22.76], [-0.13, 3.67, 21.09], [2.26, 6.46, 32.99], [5.83, 0.95, 32.99], [7.62, 0.61, 31.4], [2.25, 6.46, 29.66], [5.83, 0.95, 29.66], [7.62, 0.61, 27.94], [2.25, 6.46, 26.21], [5.83, 0.95, 26.21], [7.61, 0.61, 24.49], [2.24, 6.45, 22.75], [5.82, 0.95, 22.76], [7.57, 0.63, 21.08], [1.66, 3.36, 32.99], [1.06, 5.08, 32.99], [2.85, 4.74, 31.4], [1.66, 3.36, 29.66], [1.06, 5.08, 29.66], [2.85, 4.74, 27.94], [1.66, 3.36, 26.21], [1.06, 5.09, 26.21], [2.85, 4.74, 24.48], [1.66, 3.36, 22.76], [1.06, 5.07, 22.76], [2.85, 4.73, 21.05], [4.04, 1.3, 32.99], [3.45, 3.02, 32.99], [5.23, 2.67, 31.4], [4.04, 1.3, 29.66], [3.45, 3.02, 29.66], [5.23, 2.68, 27.94], [4.04, 1.3, 26.21], [3.44, 3.02, 26.21], [5.23, 2.68, 24.49], [4.05, 1.3, 22.76], [3.45, 3.02, 22.76], [5.26, 2.7, 21.08]], "relaxed_positions_A": [[1.39, 0.81, 7.33], [0.0, 1.61, 9.62], [-1.39, 7.23, 11.87], [1.34, 0.82, 14.12], [-0.04, 1.62, 16.45], [-4.09, 7.14, 18.75], [0.0, 3.22, 7.33], [-1.39, 4.02, 9.62], [1.39, 2.41, 11.87], [-0.05, 3.23, 14.13], [-1.41, 4.04, 16.46], [-1.37, 2.43, 18.89], [-1.39, 5.63, 7.33], [-2.78, 6.43, 9.62], [0.0, 4.82, 11.87], [-1.42, 5.64, 14.12], [-2.78, 6.41, 16.4], [5.5, 4.67, 18.78], [4.18, 0.81, 7.33], [2.78, 1.61, 9.62], [1.39, 7.23, 11.87], [4.13, 0.84, 14.13], [2.72, 1.61, 16.41], [-1.39, 7.21, 18.87], [2.78, 3.22, 7.33], [1.39, 4.02, 9.62], [4.17, 2.41, 11.87], [2.73, 3.23, 14.11], [1.32, 4.04, 16.36], [1.3, 2.5, 18.8], [1.39, 5.63, 7.33], [0.0, 6.43, 9.62], [2.78, 4.82, 11.87], [1.34, 5.66, 14.1], [-0.02, 6.49, 16.42], [0.01, 4.94, 18.8], [6.96, 0.81, 7.33], [5.57, 1.61, 9.62], [8.35, 0.0, 11.87], [6.91, 0.84, 14.13], [5.53, 1.65, 16.45], [5.68, 0.08, 18.79], [5.57, 3.22, 7.33], [4.18, 4.02, 9.62], [6.96, 2.41, 11.87], [5.53, 3.24, 14.13], [4.15, 4.0, 16.35], [4.03, 2.38, 18.79], [4.18, 5.63, 7.33], [2.78, 6.43, 9.62], [5.57, 4.82, 11.87], [4.14, 5.64, 14.11], [2.76, 6.49, 16.35], [2.74, 4.85, 18.49], [-0.73, 5.43, 33.02], [-1.33, 7.15, 33.02], [0.45, 6.81, 31.43], [-0.74, 5.43, 29.68], [-1.33, 7.15, 29.68], [0.45, 6.81, 27.97], [-0.74, 5.43, 26.23], [-1.33, 7.15, 26.23], [0.46, 6.81, 24.51], [-0.74, 5.43, 22.77], [-1.33, 7.16, 22.79], [0.42, 6.78, 21.08], [1.05, 0.27, 33.02], [0.46, 1.99, 33.02], [2.24, 1.64, 31.43], [1.05, 0.27, 29.68], [0.46, 1.99, 29.68], [2.24, 1.65, 27.97], [1.05, 0.27, 26.23], [0.45, 1.99, 26.23], [2.24, 1.65, 24.51], [1.05, 0.27, 22.77], [0.46, 1.99, 22.77], [2.27, 1.63, 21.08], [4.63, 4.4, 33.02], [4.03, 6.12, 33.02], [-2.53, 5.78, 31.43], [4.63, 4.4, 29.68], [4.03, 6.12, 29.68], [-2.53, 5.78, 27.97], [4.63, 4.4, 26.23], [4.03, 6.12, 26.23], [-2.53, 5.78, 24.51], [4.63, 4.4, 22.77], [4.03, 6.12, 22.76], [-2.53, 5.82, 21.08], [-1.33, 2.33, 33.02], [-1.93, 4.05, 33.02], [-0.14, 3.71, 31.43], [-1.33, 2.33, 29.68], [-1.93, 4.05, 29.68], [-0.14, 3.71, 27.97], [-1.33, 2.33, 26.23], [-1.93, 4.06, 26.23], [-0.14, 3.71, 24.51], [-1.34, 2.33, 22.79], [-1.93, 4.06, 22.77], [-0.14, 3.68, 21.09], [2.25, 6.46, 33.02], [5.82, 0.95, 33.02], [7.61, 0.61, 31.43], [2.24, 6.46, 29.68], [5.82, 0.96, 29.68], [7.61, 0.61, 27.97], [2.24, 6.47, 26.23], [5.82, 0.96, 26.23], [7.61, 0.61, 24.51], [2.24, 6.46, 22.76], [5.82, 0.96, 22.77], [7.56, 0.63, 21.08], [1.65, 3.37, 33.02], [1.05, 5.08, 33.02], [2.84, 4.74, 31.43], [1.65, 3.36, 29.68], [1.05, 5.09, 29.68], [2.84, 4.74, 27.97], [1.65, 3.37, 26.23], [1.05, 5.09, 26.23], [2.84, 4.74, 24.5], [1.65, 3.36, 22.77], [1.05, 5.08, 22.76], [2.85, 4.73, 21.05], [4.04, 1.3, 33.02], [3.44, 3.02, 33.02], [5.22, 2.68, 31.43], [4.03, 1.3, 29.68], [3.44, 3.02, 29.68], [5.22, 2.68, 27.97], [4.03, 1.3, 26.23], [3.44, 3.02, 26.23], [5.22, 2.68, 24.51], [4.04, 1.3, 22.77], [3.44, 3.02, 22.77], [5.25, 2.7, 21.08]], "largest_force_eV_per_A": 0.032}, "run_times": ["structure search with the learned potential PET-MAD and D3 (138 atoms): 151 s on 16 vCPUs (Intel Xeon).", "r²SCAN+rVV10 relaxation of a slab in our DFT code, 3 runs (54 to 138 atoms): 70 to 457 s each on 16 vCPUs (AMD EPYC, Intel Xeon).", "r²SCAN+rVV10 single point of a slab in our DFT code (138 atoms): 342 s on 60 vCPUs (AMD EPYC).", "r²SCAN+rVV10 single point of a slab in our DFT code, 2 runs (54 to 84 atoms): 77 to 156 s each on 16 vCPUs (AMD EPYC)."]}